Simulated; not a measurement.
{"formula": "LaZn4", "space_group": "Cmcm", "property": "electric field gradients and quadrupole couplings", "method": {"name": "r²SCAN", "program": "dft", "known_error": "In our tests on 74 crystals, 83 quadrupole couplings of various elements lay typically 10% from the measured ones, and within 25% four times in five, though small ones can be far off."}, "notes": ["The gradients are for atoms at rest. Vzz is the tensor's principal value of largest size. A coupling is the size of eQVzz/h, for the isotope's tabulated quadrupole moment Q (Stone, IAEA, INDC(NDS)-0833, 2021). A site's number counts its element's sites in the structure's order."], "caution": "Some of these results are doubtful; see the notes after them.", "structure": {"cell": {"a": 6.264, "b": 10.225, "c": 6.041}, "sites": [["La", "4c", 0, 0.2322, 0.25], ["Zn", "4c", 0, 0.649, 0.25], ["Zn", "4c", 0, 0.8923, 0.25], ["Zn", "8e", 0.2844, 0, 0]], "relaxed_in": "r²SCAN", "starting_structure": "a measured one from the Crystallography Open Database"}, "values": {"sites": {"La": {"Vzz_1e21_V_per_m2": 5.03, "asymmetry": 0.11, "Vzz_axis": "along b (towards a neighbouring Zn)", "isotope": "139La", "quadrupole_coupling_size_MHz": 25.1, "highest_NQR_line_MHz": 5.36}, "Zn1": {"Vzz_1e21_V_per_m2": -1.86, "asymmetry": 0.41, "isotope": "67Zn", "quadrupole_coupling_size_MHz": 5.49, "highest_NQR_line_MHz": 1.6}, "Zn2": {"Vzz_1e21_V_per_m2": 2.25, "asymmetry": 0.42, "isotope": "67Zn", "quadrupole_coupling_size_MHz": 6.65, "highest_NQR_line_MHz": 1.93}, "Zn3": {"Vzz_1e21_V_per_m2": 2.56, "asymmetry": 0.79, "isotope": "67Zn", "quadrupole_coupling_size_MHz": 7.55, "highest_NQR_line_MHz": 2.07}}}, "ground_state": {"method": "r²SCAN", "program": "dft", "energy_above_hull_meV_per_atom": 0, "magnetic_order": "none"}, "notes_on_the_results": {"notes": ["At Zn1, Zn2 and Zn3, a coarser mesh of k-points may change the gradient by up to a quarter, or by 0.04 × 10²¹ V/m² where it is small."]}, "run_times": {"this_property": ["r²SCAN single point with electric field gradients, 2 runs (10 atoms): 10 s (1,024 k-points) and 23 s (2,048 k-points) on 16 vCPUs (AMD EPYC)."]}}